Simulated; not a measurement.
{"formula": "GdBe2B4O8(BO3)", "space_group": "Pna2_1", "property": "relaxed structure and formation energy", "method": {"name": "r²SCAN", "program": "dft", "known_error": "On oxides and halides in our tests, it missed measured formation enthalpies by 0.07 eV per atom and volumes by 1% on average. Its competing phases and elements may have used any of our builds. Put on one zero, their energies agreed within 0.13 meV per atom in nine of ten, but about one magnetic run in fifty ended in another state."}, "notes": ["A learned potential took the relaxation's first steps, and DFT finished it. No distortion of lower symmetry was looked for, except any that an order of spins or orbitals brings, so the crystal may be unstable against one.", "The hull is built from a list of measured and predicted phases of these elements, in the same method. Most of those were relaxed by a learned potential and then loosely by DFT, which in a few left the potential's cell as it was.", "A label such as Be1 counts that element's sites, in the structure's order.", "Our list of phases has no other structure of this formula, so none was compared.", "The gap in r²SCAN is typically 20 to 30% too narrow, by our tests.", "r²SCAN can choose the wrong magnetic order, or give one to a crystal that really has none."], "caution": "Some of these results are doubtful; see the notes after them.", "values": {"formation_energy_eV_per_atom": -2.874, "energy_above_hull_meV_per_atom": 0, "cohesive_energy_eV_per_atom": 6.76, "band_gap_eV": 4.66, "gap_is_direct": true, "least_direct_gap_eV": 4.66, "density_g_per_cm3": 3.59, "volume_Å3_per_atom": 9.86, "magnetic_order": "ferromagnetic", "kind_of_order_is_decided_in_this_method": false, "net_moment_μB_per_formula_unit": 7.0, "dimensions_of_bonding": 3, "is_polar": true, "nearest_neighbours_Å": {"B–O": 1.35, "Be–O": 1.6, "Gd–O": 2.32}, "neighbours": {"Gd": "8 O at 2.32 to 2.60 Å", "Be1 and Be2": "4 O at 1.60 to 1.65 Å [BeO₄ tetrahedron, angles 104 to 113°]", "B1, B3, B4 and B5": "3 O at 1.35 to 1.40 Å", "B2": "4 O (2 at 1.46, 1 at 1.47 and 1 at 1.48 Å)", "O1, O2 and O4": "2 B at 1.38 to 1.48 Å (120 to 132° apart) and 1 Gd at 2.42 to 2.60 Å", "O3": "1 B at 1.35 Å and 2 Gd at 2.37 and 2.39 Å", "O5": "2 B at 1.39 and 1.46 Å (123° apart) and 1 Gd at 2.32 Å", "O6 and O8": "1 B at 1.35 Å, 1 Be at 1.62 to 1.63 Å and 1 Gd at 2.34 to 2.47 Å", "O7": "2 B at 1.38 and 1.39 Å (121° apart)", "O9, O10 and O11": "1 B at 1.36 to 1.38 Å and 2 Be at 1.60 to 1.65 Å"}, "shortest_distances_of_other_pairs_Å": {"Be–Be": 2.63, "Gd–B": 2.85, "Gd–Be": 3.5}, "lowest_mixture_of_other_formulas": [{"formula": "BeB2O4", "space_group": "R-3", "share_of_atoms": 0.737, "formation_energy_eV_per_atom": -2.705, "structure_is_from": "our own calculations"}, {"formula": "GdBO3", "space_group": "C2/c", "share_of_atoms": 0.263, "formation_energy_eV_per_atom": -3.31, "structure_is_from": "the Materials Project"}], "energy_above_that_mixture_meV_per_atom": -10}, "measured": ["Measured at an unlisted temperature: a = 25.784 Å, b = 4.345 Å and c = 6.689 Å (Yan et al., Inorganic Chemistry, 2014; COD 4337282). The relaxed volume is the same. In the measured cell, the relaxed fractional coordinates put every atom within 0.04 Å of its measured place.", "Measured: volume 9.86 Å³/atom (293 K, diffraction)."], "structure": {"cell": {"a": 25.761, "b": 4.342, "c": 6.7}, "sites": [["Gd", "4a", 0.0805, 0.1391, 0.001], ["Be", "4a", 0.2075, 0.3354, 0.1389], ["Be", "4a", 0.2096, 0.8322, 0.9157], ["B", "4a", 0.0035, 0.4577, 0.412], ["B", "4a", 0.0577, 0.9686, 0.431], ["B", "4a", 0.1302, 0.8508, 0.6596], ["B", "4a", 0.1315, 0.6247, 0.3301], ["B", "4a", 0.2485, 0.8208, 0.2794], ["O", "4a", 0.0109, 0.7732, 0.4433], ["O", "4a", 0.0439, 0.2719, 0.3512], ["O", "4a", 0.0456, 0.6356, 0.9443], ["O", "4a", 0.0838, 0.0018, 0.6232], ["O", "4a", 0.0934, 0.8383, 0.2831], ["O", "4a", 0.1474, 0.4211, 0.1912], ["O", "4a", 0.1513, 0.647, 0.523], ["O", "4a", 0.1512, 0.9095, 0.8408], ["O", "4a", 0.2173, 0.9702, 0.1438], ["O", "4a", 0.2209, 0.471, 0.9141], ["O", "4a", 0.2484, 0.5066, 0.2801]], "relaxed_in": "r²SCAN", "before_relaxation": {"source": "a measured one from the Crystallography Open Database", "space_group": "Pna2_1", "cell": {"a": 25.784, "b": 4.345, "c": 6.689}, "sites": [["Gd", "4a", 0.0802, 0.1393, 0], ["Be", "4a", 0.2078, 0.3327, 0.1397], ["Be", "4a", 0.2094, 0.8295, 0.9159], ["B", "4a", 0.0037, 0.4571, 0.4077], ["B", "4a", 0.0578, 0.9687, 0.4296], ["B", "4a", 0.1302, 0.8492, 0.6601], ["B", "4a", 0.1316, 0.6207, 0.3299], ["B", "4a", 0.2485, 0.8168, 0.2802], ["O", "4a", 0.0111, 0.7735, 0.443], ["O", "4a", 0.0443, 0.2708, 0.3485], ["O", "4a", 0.0455, 0.6373, 0.9423], ["O", "4a", 0.0838, 0.0004, 0.623], ["O", "4a", 0.0935, 0.8383, 0.2821], ["O", "4a", 0.1471, 0.4175, 0.1899], ["O", "4a", 0.1515, 0.6435, 0.5233], ["O", "4a", 0.1509, 0.9052, 0.8412], ["O", "4a", 0.217, 0.9642, 0.1451], ["O", "4a", 0.2206, 0.4656, 0.9146], ["O", "4a", 0.248, 0.4987, 0.2819]]}}, "notes_on_the_results": {"notes": ["The lowest orders that were compared lie within 1 meV per magnetic atom of each other, so in this method the crystal would order only below about 10 K, if at all, unless other pairs of spins couple more strongly.", "Through its 8 O, Gd shares edges with 3 B, and corners with 2 Gd, 2 Be and 6 B. Through its 4 O, each Be shares corners with 1 Gd, 3 Be (Be–O–Be 108 to 124°) and 4 B. Through its 3 to 4 O, each B shares an edge with 0 to 1 Gd, and corners with 0 to 2 Gd, 0 to 6 Be and 0 to 4 B (B–O–B 120 to 132°).", "The formation energy is relative to ferromagnetic hcp Gd, hcp Be, α-rhombohedral B and O₂ molecules.", "The relaxed crystal is itself among the listed phases, one from the Materials Project, and the Materials Project or the COD lists a sample in its space group.", "The magnetic order is undecided, since the lowest states are too close to rank with confidence.", "The band gap is direct, at a point near k = (0, 0, 0.23). Both edges of the gap belong to the minority spin. The conduction bands are as low at Γ, to within 0.01 eV. Here k is in the reciprocal axes of the conventional cell."]}, "run_times": {"relaxation_and_ground_state": ["The learned potential PET-OMat, first guess at the structure, which DFT may not use (76 atoms): 23 s on 4 vCPUs (AMD EPYC).", "r²SCAN single point, 17 runs (spin-polarised): from 21 s (76 atoms, 18 k-points, light settings) to 1.7 min (76 atoms, 48 k-points) on 16 vCPUs (AMD EPYC), summing to 12 min.", "r²SCAN relaxation (76 atoms, 18 k-points, spin-polarised, 6 steps): 81 s on 16 vCPUs (AMD EPYC).", "r²SCAN single point with band energies, 2 runs (76 atoms, 48 k-points, spin-polarised): 2.0 min (bands at 23 k-points) and 2.2 min (bands at 52 k-points) on 16 vCPUs (AMD EPYC).", "Together these used 4.7 vCPU-hours."]}}